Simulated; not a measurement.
{"material": "amorphous SiO₂/largely crystalline HfO₂ with an oxide layer of 75% Gd and 25% Ba", "family": "dipole layers between amorphous silica and largely crystalline hafnia", "design": {"dopant": "Ba", "codopant": "Gd", "share": 75}, "added_cations_1e14_per_cm2": {"Ba": 1.81, "Gd": 5.44}, "method": "Learned potentials made this structure. NEP89 quenched the two films, and PET-MAD relaxed them, and then, with every mass set to 25 u, melted the middle of the stack at 5000 K, held it at 3200 K for 4.5 ps, cooled it to 1400 K in 9 ps and then to 100 K, and relaxed it. r²SCAN in VASP at 420 eV (PAW, Γ point, dipole correction) then relaxed it for up to 12 steps, towards 0.12 eV/Å. Atoms tagged 0 stayed where the potentials put them, and those tagged 2 moved as one body. A threshold shift is the vacuum step of a blank, which is the same stack with a layer of HfO₂, less this stack's. The learned potential is poor for open 4f shells, so it melted Y in place of Gd, and only the DFT relaxation tells the two apart. There Gd is trivalent, with its 4f electrons held in the core, so their levels are left out of the gap. Our DFT code has no PAW file of Eu, Gd or Yb with 4f in the core, so VASP calculated these cells. The undoped ones are our DFT code's.", "check_against_measurements": "This method missed its check: for six elements, differences between mean shifts were 0.32 V off, where 0.25 was allowed and predicting no change gives 0.44. That supports a large change's direction, and not its size. The other quantities are unchecked. No measured shift was compared for Ba. Measured with Gd alone, in other stacks: about −0.35 V from a cap of unknown dose, though +0.11 V without the gate's silicon overlayer (Caraveo-Frescas et al., Applied Physics Letters, 2012).", "limits": "There is no silicon channel, gate metal or fixed charge, and the layer was put at the interface by hand. The potentials have no explicit long-range electrostatics. PET-MAD's energies favour large dipoles more than r²SCAN's do, so it probably exaggerates differences between layers. The slab's free faces can set its gap. The melt's height is fixed by an assumed volume for each oxide, which the added thickness mostly repeats.", "note": "This is one small glass. Its step scatters from glass to glass by 0.6 to 1.2 V, depending on the layer, so only the mean of many is a prediction. A state's shares are of its weight inside VASP's PAW spheres, and another division would give other shares.", "zero_of_the_shifts": "The blank only adds HfO₂ to HfO₂, which should shift nothing, yet its vacuum step lies 0.26 ± 0.05 V from that of the stack with no layer, for an unknown cause. So the zero of these shifts is unsure by about that much, and those from the blank were mostly more negative than the measured ones.", "threshold_shift_of_all_cells_V": {"mean": -0.857, "standard_error": 0.074, "cells": 128, "mean_from_the_stack_with_no_layer": -0.592}, "r2SCAN": {"vacuum_step_hafnia_less_silica_eV": 0.343, "slab_gap_eV": 3.019, "highest_filled_state_shares": {"O": 0.88, "Si": 0.0, "Hf": 0.03, "Gd": 0.09, "Ba": 0.0}, "lowest_empty_state_shares": {"O": 0.54, "Si": 0.35, "Hf": 0.01, "Gd": 0.09, "Ba": 0.01}, "threshold_shift_V": -1.227, "largest_force_left_eV_per_angstrom": 0.283, "dopants": {"Ba": {"effective_coordination_number": 4.83, "oxygen_bond_angstrom": 2.733, "share_of_its_oxygens_on_Si": 0.27, "share_of_its_oxygens_on_Hf": 0.64}, "Gd": {"effective_coordination_number": 4.84, "oxygen_bond_angstrom": 2.248, "share_of_its_oxygens_on_Si": 0.2, "share_of_its_oxygens_on_Hf": 0.76}}, "Si_O_Si_bridges": 45, "oxygens_on_one_Si": 6, "O_O_bonds": 0}, "structure_from_the_learned_potentials": {"cell_angstrom": [10.5, 10.5, 29.0], "elements": "O Si O O O O Si O O O Si O O Si O O Si Si Si O O Si O O O Si Si O Si O O O Si O O Si Si O O Si O Si O Si O O O O Si Si O O Si O O Si O O Si O O O O O O O Si O O O Si O O O Hf O O O O O Hf O O Hf O O Hf O O O Hf O O O Hf O O O Hf O Hf O O O O O O O O O O O Hf O O Hf Hf Hf O O Hf O O Hf Hf Hf Hf Hf Hf Hf O O O Hf Hf Hf O O O O O O Hf O O Gd O Ba O Gd O O O O O Gd Gd Gd O Ba O O Gd", "tags": "0100100010110011011101001011001101001001100010000001001000010111011011111122122211121122122121122121112221121222221121222221212221111111211112121111111111111111111", "positions_angstrom": [[7.891, 5.193, 6.183], [9.372, 1.769, 10.191], [6.822, 0.282, 7.912], [1.609, 0.13, 7.863], [9.576, 3.332, 10.723], [0.536, 1.276, 5.742], [8.693, 3.921, 6.847], [8.406, 7.182, 7.884], [3.438, 9.446, 11.552], [0.491, 7.145, 7.776], [8.848, 4.639, 9.962], [7.831, 1.718, 9.731], [2.058, 3.404, 5.233], [9.74, 7.282, 8.823], [9.636, 6.098, 9.984], [7.09, 8.79, 9.675], [4.563, 2.6, 8.121], [2.487, 8.129, 11.358], [5.034, 0.616, 14.174], [3.808, 8.773, 19.487], [5.439, 8.671, 7.616], [10.039, 9.362, 11.023], [3.94, 5.146, 5.094], [1.858, 6.798, 5.503], [2.612, 4.816, 9.54], [4.308, 0.776, 5.793], [6.007, 5.624, 10.992], [0.96, 8.788, 11.57], [6.03, 9.64, 8.766], [7.02, 7.79, 5.71], [4.8, 0.958, 12.541], [2.683, 3.5, 11.879], [7.302, 1.797, 8.179], [9.88, 8.74, 9.53], [4.41, 7.724, 5.348], [0.564, 7.515, 6.18], [7.244, 8.482, 11.236], [9.622, 7.086, 5.552], [4.414, 2.258, 5.044], [2.758, 3.347, 10.311], [9.852, 0.501, 11.139], [1.221, 1.483, 8.665], [6.127, 2.892, 8.219], [3.434, 6.524, 5.83], [4.822, 9.546, 14.388], [3.928, 3.719, 7.167], [5.436, 10.142, 5.435], [4.317, 1.161, 7.384], [8.194, 6.815, 6.304], [3.628, 3.622, 5.578], [8.135, 2.38, 6.895], [2.897, 7.122, 12.53], [0.884, 2.815, 6.162], [3.536, 6.479, 7.44], [10.117, 1.429, 8.808], [1.424, 10.497, 6.241], [8.848, 4.271, 8.408], [2.868, 0.084, 5.505], [5.616, 8.594, 5.999], [7.338, 4.797, 10.528], [0.703, 9.109, 5.922], [6.72, 7.009, 11.629], [6.479, 1.146, 14.834], [5.095, 10.405, 9.87], [10.112, 3.799, 6.074], [1.754, 2.017, 10.084], [3.464, 6.162, 9.083], [1.507, 2.741, 7.678], [4.993, 5.981, 9.738], [8.741, 8.722, 11.846], [4.83, 10.241, 11.469], [2.753, 7.436, 9.882], [6.625, 6.007, 20.209], [10.013, 1.357, 20.297], [10.081, 0.696, 22.427], [8.333, 10.08, 22.14], [10.144, 8.984, 20.289], [6.581, 9.758, 23.951], [8.332, 7.357, 21.948], [8.329, 2.107, 21.94], [10.269, 9.046, 17.839], [7.15, 5.185, 17.555], [1.004, 0.078, 18.395], [4.83, 8.611, 23.529], [10.063, 5.041, 17.784], [9.8, 3.056, 15.445], [1.33, 8.613, 23.532], [1.329, 4.834, 22.142], [0.961, 7.502, 18.552], [4.83, 10.081, 22.137], [8.33, 3.358, 23.526], [5.36, 10.259, 17.462], [8.331, 4.832, 22.14], [1.557, 3.448, 19.098], [0.347, 4.74, 15.838], [3.082, 2.066, 23.896], [3.085, 7.317, 23.905], [0.48, 8.571, 16.112], [6.58, 5.946, 22.431], [3.049, 0.623, 20.302], [8.251, 8.765, 20.178], [1.847, 4.173, 14.623], [4.828, 4.833, 22.141], [6.577, 7.318, 23.899], [6.579, 2.066, 23.894], [4.467, 5.047, 18.819], [8.502, 10.234, 18.774], [4.826, 7.358, 21.945], [6.244, 8.673, 19.511], [4.828, 2.107, 21.94], [10.077, 2.064, 23.899], [1.33, 10.082, 22.139], [3.08, 0.696, 22.425], [1.327, 7.36, 21.95], [9.847, 0.095, 14.149], [8.187, 1.603, 19.511], [8.332, 8.61, 23.53], [4.052, 5.495, 16.797], [3.079, 9.759, 23.952], [1.327, 2.109, 21.942], [4.829, 3.358, 23.526], [10.082, 9.757, 23.955], [10.078, 7.315, 23.908], [1.276, 5.482, 19.032], [10.08, 5.948, 22.434], [1.386, 1.623, 19.674], [1.328, 3.36, 23.528], [6.582, 0.695, 22.424], [3.079, 5.948, 22.433], [8.532, 5.53, 19.028], [2.866, 6.352, 20.253], [4.922, 7.162, 17.521], [6.641, 0.661, 20.352], [5.418, 1.649, 16.72], [4.835, 6.991, 19.627], [6.007, 3.86, 18.614], [6.579, 4.506, 23.954], [7.804, 3.609, 19.584], [4.468, 5.972, 14.886], [8.572, 9.532, 16.38], [10.135, 5.739, 20.302], [10.08, 4.505, 23.956], [4.911, 10.441, 19.442], [3.078, 4.506, 23.956], [4.092, 2.703, 9.648], [8.658, 1.111, 15.556], [8.536, 7.575, 18.519], [7.424, 4.912, 15.059], [4.946, 2.025, 18.677], [5.372, 7.635, 13.769], [7.346, 2.002, 17.468], [9.789, 6.048, 14.874], [5.164, 3.721, 16.633], [7.108, 7.572, 14.987], [2.102, 5.395, 17.076], [6.758, 8.49, 17.157], [9.483, 8.412, 14.706], [3.199, 5.084, 13.249], [5.28, 5.103, 12.305], [1.417, 1.715, 13.818], [4.01, 1.458, 15.117], [6.126, 9.364, 12.03], [1.792, 8.603, 20.172]]}, "structure_after_r2SCAN": {"cell_angstrom": [10.5, 10.5, 29.0], "elements": "O Si O O O O Si O O O Si O O Si O O Si Si Si O O Si O O O Si Si O Si O O O Si O O Si Si O O Si O Si O Si O O O O Si Si O O Si O O Si O O Si O O O O O O O Si O O O Si O O O Hf O O O O O Hf O O Hf O O Hf O O O Hf O O O Hf O O O Hf O Hf O O O O O O O O O O O Hf O O Hf Hf Hf O O Hf O O Hf Hf Hf Hf Hf Hf Hf O O O Hf Hf Hf O O O O O O Hf O O Gd O Ba O Gd O O O O O Gd Gd Gd O Ba O O Gd", "tags": "0100100010110011011101001011001101001001100010000001001000010111011011111122122211121122122121122121112221121222221121222221212221111111211112121111111111111111111", "positions_angstrom": [[7.891, 5.193, 6.183], [9.362, 1.802, 10.197], [6.822, 0.282, 7.912], [1.609, 0.13, 7.863], [9.535, 3.367, 10.731], [0.536, 1.276, 5.742], [8.693, 3.921, 6.847], [8.406, 7.182, 7.884], [3.557, 9.27, 11.528], [0.491, 7.145, 7.776], [8.812, 4.673, 9.963], [7.825, 1.733, 9.725], [2.058, 3.404, 5.233], [9.74, 7.282, 8.823], [9.646, 6.104, 9.975], [7.074, 8.807, 9.689], [4.563, 2.6, 8.121], [2.43, 8.105, 11.288], [4.607, 0.887, 13.985], [3.113, 9.128, 19.251], [5.439, 8.671, 7.616], [10.012, 9.384, 10.985], [3.94, 5.146, 5.094], [1.858, 6.798, 5.503], [2.596, 4.796, 9.529], [4.308, 0.776, 5.793], [5.938, 5.67, 11.025], [0.967, 8.869, 11.48], [6.03, 9.64, 8.766], [7.02, 7.79, 5.71], [4.596, 1.1, 12.32], [2.564, 3.49, 11.876], [7.302, 1.797, 8.179], [9.847, 8.754, 9.499], [4.41, 7.724, 5.348], [0.564, 7.515, 6.18], [7.183, 8.548, 11.268], [9.622, 7.086, 5.552], [4.414, 2.258, 5.044], [2.748, 3.33, 10.323], [9.833, 0.514, 11.11], [1.221, 1.483, 8.665], [6.127, 2.892, 8.219], [3.434, 6.524, 5.83], [4.47, 9.815, 14.248], [3.928, 3.719, 7.167], [5.436, 10.142, 5.435], [4.317, 1.161, 7.384], [8.194, 6.815, 6.304], [3.628, 3.622, 5.578], [8.135, 2.38, 6.895], [2.724, 7.064, 12.452], [0.884, 2.815, 6.162], [3.536, 6.479, 7.44], [10.114, 1.471, 8.808], [1.424, 10.497, 6.241], [8.848, 4.271, 8.408], [2.868, 0.084, 5.505], [5.616, 8.594, 5.999], [7.308, 4.902, 10.524], [0.703, 9.109, 5.922], [6.552, 7.113, 11.642], [5.943, 1.532, 14.728], [5.043, 10.415, 9.798], [10.112, 3.799, 6.074], [1.78, 1.975, 10.073], [3.434, 6.148, 9.076], [1.507, 2.741, 7.678], [4.955, 6.014, 9.736], [8.716, 8.734, 11.814], [4.793, 10.298, 11.397], [2.672, 7.424, 9.811], [5.972, 6.513, 20.086], [9.282, 1.69, 20.159], [9.316, 1.086, 22.254], [7.569, 10.47, 21.967], [9.401, 9.385, 20.013], [5.817, 10.148, 23.779], [7.567, 7.746, 21.775], [7.564, 2.496, 21.768], [9.556, 9.445, 17.72], [6.378, 5.486, 17.435], [0.178, 0.617, 18.104], [4.066, 9.0, 23.356], [9.345, 5.429, 17.614], [9.292, 3.366, 15.403], [0.565, 9.002, 23.36], [0.565, 5.223, 21.97], [0.248, 7.885, 18.429], [4.065, 10.47, 21.964], [7.565, 3.747, 23.354], [4.642, 10.606, 17.29], [7.566, 5.221, 21.967], [0.77, 3.859, 18.975], [-0.189, 5.062, 15.76], [2.317, 2.455, 23.723], [2.32, 7.706, 23.732], [-0.121, 8.944, 16.03], [5.816, 6.335, 22.258], [2.249, 0.954, 20.12], [7.519, 9.0, 20.025], [1.359, 4.416, 14.588], [4.064, 5.222, 21.968], [5.812, 7.707, 23.727], [5.815, 2.455, 23.721], [3.849, 5.382, 18.698], [7.657, 10.587, 18.652], [4.062, 7.747, 21.772], [5.529, 9.121, 19.421], [4.064, 2.496, 21.767], [9.312, 2.454, 23.726], [0.565, 10.471, 21.967], [2.315, 1.086, 22.252], [0.562, 7.749, 21.777], [9.199, 0.444, 14.041], [7.45, 1.929, 19.424], [7.567, 8.999, 23.358], [3.43, 5.841, 16.734], [2.314, 10.148, 23.78], [0.562, 2.498, 21.77], [4.064, 3.747, 23.353], [9.317, 10.146, 23.783], [9.313, 7.704, 23.736], [0.533, 5.913, 18.904], [9.315, 6.337, 22.261], [0.626, 2.027, 19.502], [0.564, 3.749, 23.356], [5.818, 1.084, 22.252], [2.314, 6.337, 22.26], [7.789, 5.842, 18.868], [2.154, 6.712, 20.082], [4.254, 7.514, 17.422], [5.803, 1.179, 20.186], [4.679, 1.961, 16.538], [4.136, 7.376, 19.5], [5.292, 4.081, 18.437], [5.815, 4.895, 23.781], [7.058, 3.958, 19.436], [4.089, 6.22, 14.855], [7.972, 9.858, 16.284], [9.361, 6.131, 20.142], [9.315, 4.894, 23.783], [4.152, 10.822, 19.268], [2.314, 4.895, 23.783], [4.092, 2.717, 9.646], [8.076, 1.451, 15.529], [7.784, 7.894, 18.346], [6.897, 5.157, 15.017], [4.055, 2.325, 18.431], [4.924, 7.841, 13.636], [6.534, 2.402, 17.385], [9.287, 6.312, 14.726], [4.401, 4.01, 16.473], [6.631, 7.825, 14.901], [1.465, 5.784, 16.994], [6.078, 8.871, 17.031], [8.896, 8.699, 14.608], [2.964, 5.057, 13.314], [5.181, 5.125, 12.308], [0.809, 1.926, 13.906], [3.456, 1.721, 14.786], [6.15, 9.56, 12.015], [1.118, 9.025, 20.047]]}, "run_times": ["melt and quench of 2 cells with the learned potential PET-MAD, 64 runs (163 atoms): 2,073 to 5,103 s each on 4 vCPUs (AMD EPYC, Intel Xeon).", "r²SCAN relaxation in VASP, 128 runs (163 atoms): 1,079 to 4,768 s each on 16 vCPUs (AMD EPYC, Intel Xeon).", "HSE06 single point in VASP, 4 runs (163 atoms): 1,829 to 2,457 s each on 16 vCPUs (AMD EPYC, Intel Xeon)."]}